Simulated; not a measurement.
{"formula": "BaSrHf2O6", "space_group": "I-42m", "property": "band gap under pressure", "method": {"name": "r²SCAN, from cells of slightly less and more volume with the shape and atoms relaxed, at 0 K", "program": "dft", "known_error": "In our tests of r²SCAN on nine mostly stiff crystals without moments, the gap's dE/d ln V was on average 1.0 eV from the measured one and its dE/dP 7 meV per GPa, though a soft crystal's error per GPa can be many times that."}, "notes": ["The slopes leave out spin–orbit coupling, which can change them.", "The remaining notes are on the crystal's structure and ground state.", "The gap in r²SCAN is typically 20 to 30% too narrow, by our tests."], "caution": "Some of these results are doubtful; see the notes after them.", "structure": {"cell": {"a": 5.824, "c": 8.34}, "sites": [["Ba", "2a", 0, 0, 0], ["Sr", "2b", 0, 0, 0.5], ["Hf", "4d", 0, 0.5, 0.25], ["O", "4c", 0, 0.5, 0], ["O", "8i", 0.212, 0.212, 0.2595]], "relaxed_in": "r²SCAN", "starting_structure": "a calculated one from the Alexandria database"}, "values": {"gap_slope_with_pressure_meV_per_GPa": 21.7, "gap_slope_with_log_volume_eV": -3.53, "least_direct_gap_slope_with_log_volume_eV": -3.4, "hydrostatic_bulk_modulus_GPa": 163}, "ground_state": {"method": "r²SCAN", "program": "dft", "energy_above_hull_meV_per_atom": 14, "band_gap_eV": 4.5, "band_gap_with_spin_orbit_eV": 4.4, "magnetic_order": "none"}, "notes_on_the_results": {"notes": ["With 2% less and more volume (steps of 0.02 in ln V), and the shape and atoms relaxed, the pressure changes by +3.38 and −3.12 GPa, which is a bulk modulus of 163 GPa. Each 1% of volume changes a by 0.37% and c by 0.26%.", "The r²SCAN gap changes by +68 meV when squeezed and by −73 meV when stretched, so dE/d ln V is −3.53 eV and dE/dP is 21.7 meV per GPa.", "The least direct gap changes by +65 meV when squeezed and by −71 meV when stretched, so its dE/d ln V is −3.40 eV and its dE/dP is 20.9 meV per GPa.", "Its elastic constants didn't settle whether the structure is mechanically stable, and these results are for it with its symmetry kept."]}, "run_times": {"this_property": ["r²SCAN relaxation in a fixed cell, 5 runs (10 atoms, 7×7×7 k-mesh): from 7 s (1 step) to 22 s (4 steps) on 16 vCPUs (AMD EPYC), summing to 63 s.", "r²SCAN single point with band energies, 3 runs (10 atoms, 75 k-points, bands at 38 k-points): 14 to 16 s each on 4 vCPUs (AMD EPYC), summing to 46 s.", "Together these used 20 vCPU-minutes."]}}